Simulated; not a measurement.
{"formula": "Ag4Br3Cl2", "space_group": "C2/c", "property": "relaxed structure and formation energy", "method": {"name": "r²SCAN+rVV10", "program": "dft"}, "notes": ["The hull is built from a list of measured and predicted phases of these elements, in the same method. Most of those were relaxed by a learned potential and then loosely by DFT, which in a few left the potential's cell as it was.", "In our tests the cohesive energies of 22 transition metals missed by 0.4 eV per atom on average, and a compound carries its elements' errors in proportion.", "The states at the Fermi level are averaged over about 0.1 eV.", "A label such as Ag1 counts that element's sites, in the structure's order.", "The formation energy is relative to fcc Ag, solid Br₂ and Cl₂ molecules.", "Our list of phases has no other structure of this formula, so none was compared."], "caution": "Some of these results are doubtful; see the notes after them.", "structure": {"cell": {"a": 17.644, "b": 6.825, "c": 7.291, "beta": 102.61}, "sites": [["Ag", "8f", 0.0547, 0.2469, 0.1104], ["Ag", "8f", 0.1686, 0.2471, 0.789], ["Br", "4e", 0, 0.9106, 0.25], ["Br", "8f", 0.1077, 0.4267, 0.4541], ["Cl", "8f", 0.194, 0.0681, 0.1146]], "relaxed_in": "r²SCAN+rVV10", "before_relaxation": {"source": "a calculated one from the Alexandria database", "space_group": "C2/c", "cell": {"a": 20.44, "b": 6.713, "c": 7.297, "beta": 107.45}, "sites": [["Ag", "8f", 0.0761, 0.2093, 0.1067], ["Ag", "8f", 0.1768, 0.2643, 0.7622], ["Br", "4e", 0, 0.9503, 0.25], ["Br", "8f", 0.1108, 0.4533, 0.4249], ["Cl", "8f", 0.1971, 0.0547, 0.0848]]}}, "values": {"formation_energy_eV_per_atom": -0.491, "energy_above_hull_meV_per_atom": 22, "cohesive_energy_eV_per_atom": 2.68, "band_gap_eV": 0.0, "states_at_fermi_level_per_eV_per_atom": 0.78, "unenhanced_sommerfeld_coefficient_mJ_per_K2_per_mol_of_atoms": 1.84, "density_g_per_cm3": 5.75, "volume_Å3_per_atom": 23.8, "magnetic_order": "none", "dimensions_of_bonding": 3, "is_polar": false, "nearest_neighbours_Å": {"Ag–Cl": 2.59, "Ag–Br": 2.73}, "neighbours": {"Ag1": "1 Cl at 2.74 Å, 5 Br at 2.76 to 3.06 Å and 1 Ag at 3.09 Å [AgClBr₅ octahedron, uneven bonds, angles 84 to 96°]", "Ag2": "3 Cl (1 at 2.59, 1 at 2.62 and 1 at 2.69 Å) and 3 Br (1 at 2.73, 1 at 2.85 and 1 at 3.12 Å) [AgCl₃Br₃ octahedron, uneven bonds, angles 82 to 106°]", "Br1": "6 Ag (2 at 2.77, 2 at 2.81 and 2 at 3.12 Å)", "Br2": "5 Ag at 2.73 to 3.06 Å", "Cl": "4 Ag at 2.59 to 2.74 Å"}, "lowest_mixture_of_other_formulas": [{"formula": "Ag5Br5Cl", "space_group": "C2/m", "share_of_atoms": 0.489, "formation_energy_eV_per_atom": -0.46, "structure_is_from": "Alexandria"}, {"formula": "Ag3Br2Cl2", "space_group": "P-1", "share_of_atoms": 0.389, "formation_energy_eV_per_atom": -0.531, "structure_is_from": "OQMD"}, {"formula": "Ag5Cl6", "space_group": "C2/m", "share_of_atoms": 0.122, "formation_energy_eV_per_atom": -0.666, "structure_is_from": "Alexandria"}], "energy_above_that_mixture_meV_per_atom": 22}, "notes_on_the_results": {"notes": ["DFT reaches this structure both by itself and after a learned potential has taken the relaxation's first steps. No distortion of lower symmetry was looked for, except any that an order of spins or orbitals brings, so the crystal may be unstable against one.", "The crystal's relaxation moved far from the starting structure.", "Through its 5 Br and 1 Cl, Ag1 shares faces with 2 Ag, edges with 5 Ag, and corners with 9 Ag (Ag–Cl/Br–Ag 123 to 135°). Through its 3 Br and 3 Cl, Ag2 shares a face with 1 Ag, edges with 4 Ag, and corners with 11 Ag (Ag–Cl/Br–Ag 120 to 145°).", "No lower state came from starting with parallel or opposed spins.", "By the formula's charges, there are holes on its Ag or its anions, which r²SCAN+rVV10 may spread too far. So the real crystal may have moments or a gap, as most other salts with such holes do in our calculations."], "on_the_method": {"known_error": "On compounds with a large volume per atom in our tests, it missed measured formation enthalpies by 0.06 eV per atom and volumes by 1.7% on average. Its competing phases and elements may have used any of our builds. Put on one zero, their energies agreed within 0.13 meV per atom in nine of ten, but about one magnetic run in fifty ended in another state."}}, "run_times": {"relaxation_and_ground_state": ["The learned potential PET-MAD, first guess at the structure, which DFT may not use (18 atoms): 10 s on 4 vCPUs (AMD EPYC).", "r²SCAN+rVV10 single point, 17 runs (18 atoms): from 8 s to 22 s (both of those: 48 k-points, spin-polarised, light settings) on 16 vCPUs, summing to 4.0 min.", "r²SCAN+rVV10 relaxation, 3 runs (18 atoms): from 9 s (48 k-points, 2 steps) to 38 s (100 k-points, 7 steps) on 16 vCPUs (Intel Xeon), summing to 62 s.", "r²SCAN+rVV10 single point with band energies (18 atoms, 120 k-points, bands at 172 k-points): 33 s on 16 vCPUs (Intel Xeon).", "Together these used 90 vCPU-minutes."]}}